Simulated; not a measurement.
{"material": "amorphous SiO₂/largely crystalline HfO₂ with an oxide layer of 75% Sn and 25% Tm", "family": "dipole layers between amorphous silica and largely crystalline hafnia", "design": {"dopant": "Sn", "codopant": "Tm", "share": 25}, "added_cations_1e14_per_cm2": {"Sn": 5.44, "Tm": 1.81}, "method": "Learned potentials made this structure. NEP89 quenched the two films, and PET-MAD relaxed them, and then, with every mass set to 25 u, melted the middle of the stack at 5000 K, held it at 3200 K for 4.5 ps, cooled it to 1400 K in 9 ps and then to 100 K, and relaxed it. r²SCAN in our DFT code at 500 eV (PAW, Γ point, dipole correction) then relaxed it for up to 12 steps, towards 0.12 eV/Å. Atoms tagged 0 stayed where the potentials put them, and those tagged 2 moved as one body. The undoped stacks' and crystalline oxides' values were calculated beforehand in our DFT code, with the same PAW files. A threshold shift is the vacuum step of a blank, which is the same stack with a layer of HfO₂, less this stack's. The learned potential is poor for open 4f shells, so it melted Lu in place of Tm, and only the DFT relaxation tells the two apart. There Tm is trivalent, with its 4f electrons held in the core, so their levels are left out of the gap.", "check_against_measurements": "This method missed its check: for six elements, differences between mean shifts were 0.32 V off, where 0.25 was allowed and predicting no change gives 0.44. That supports a large change's direction, and not its size. The other quantities are unchecked. No measured shift was compared for Sn. No measured shift was compared for Tm.", "limits": "There is no silicon channel, gate metal or fixed charge, and the layer was put at the interface by hand. The potentials have no explicit long-range electrostatics. PET-MAD's energies favour large dipoles more than r²SCAN's do, so it probably exaggerates differences between layers. The slab's free faces can set its gap. The melt's height is fixed by an assumed volume for each oxide, which the added thickness mostly repeats.", "note": "This is one small glass. Its step scatters from glass to glass by 0.6 to 1.2 V, depending on the layer, so only the mean of many is a prediction. A state's shares are as our DFT code divides it among the atoms, and another division would give other shares.", "caution": "Some of these results are doubtful; see the notes after them.", "zero_of_the_shifts": "The blank only adds HfO₂ to HfO₂, which should shift nothing, yet its vacuum step lies 0.26 ± 0.05 V from that of the stack with no layer, for an unknown cause. So the zero of these shifts is unsure by about that much, and those from the blank were mostly more negative than the measured ones. This layer's mean shift is negative from the blank and positive from the stack with no layer, so the calculation doesn't show which way it moves a threshold.", "threshold_shift_of_all_cells_V": {"mean": -0.07, "standard_error": 0.075, "cells": 117, "mean_from_the_stack_with_no_layer": 0.19}, "left_out_of_the_mean_because": "the gap was under 0.2 eV", "r2SCAN": {"vacuum_step_hafnia_less_silica_eV": 0.265, "slab_gap_eV": 0.191, "highest_filled_state_shares": {"O": 0.96, "Si": 0.0, "Hf": 0.04, "Sn": 0.0, "Tm": 0.0}, "lowest_empty_state_shares": {"O": 0.53, "Si": 0.03, "Hf": 0.0, "Sn": 0.43, "Tm": 0.0}, "threshold_shift_V": -1.858, "largest_force_left_eV_per_angstrom": 1.404, "dopants": {"Sn": {"effective_coordination_number": 4.9, "oxygen_bond_angstrom": 2.02, "share_of_its_oxygens_on_Si": 0.26, "share_of_its_oxygens_on_Hf": 0.67}, "Tm": {"effective_coordination_number": 5.25, "oxygen_bond_angstrom": 2.241, "share_of_its_oxygens_on_Si": 0.45, "share_of_its_oxygens_on_Hf": 0.91}}, "Si_O_Si_bridges": 40, "oxygens_on_one_Si": 16, "O_O_bonds": 0}, "structure_from_the_learned_potentials": {"cell_angstrom": [10.5, 10.5, 29.0], "elements": "O O O Si O Si O Si O O O Si Si O Si O Si O O Si O O O Si Si O O O Si Si O Si O Si O Si O Si O Si O O Si O Si O O O O Si O O O O O O O O O O Si O Si O Si O O O O O Si O O O O O Hf O Hf Hf Hf Hf O O O O Hf O O Hf O O Hf O O Hf O O Hf O O O Hf O O O O Hf O Hf Hf O O O Hf O Hf O Hf O Hf O O Hf O O O O O O O O O O Hf Hf O Hf O Hf O O Hf O O O O O O O Sn O Sn Sn Tm Sn O O O O Sn Tm Sn O O O O", "tags": "00010110010111000001011011011100011010101001101101001010110000110101000111112111221121212222221222112111212122122211121211122221211211212212211211111111111111111111111", "positions_angstrom": [[5.747, 2.725, 7.475], [1.735, 3.892, 5.506], [0.318, 4.396, 7.652], [6.273, 3.054, 8.979], [6.294, 5.914, 7.335], [4.88, 4.755, 11.054], [1.717, 3.916, 9.864], [0.259, 4.372, 6.025], [9.318, 0.576, 5.244], [9.157, 4.056, 12.408], [5.131, 6.697, 5.239], [10.236, 10.022, 10.904], [0.691, 4.959, 9.131], [1.728, 2.368, 12.094], [8.843, 1.992, 5.904], [10.344, 5.91, 5.622], [7.461, 5.685, 8.437], [9.013, 8.357, 5.884], [1.593, 8.544, 7.608], [6.02, 7.362, 10.589], [6.5, 4.325, 5.284], [5.522, 8.703, 9.752], [0.74, 0.006, 12.086], [5.953, 2.95, 5.886], [1.508, 8.046, 9.15], [6.62, 7.791, 12.024], [3.918, 0.04, 8.471], [9.901, 5.096, 10.108], [10.019, 5.227, 11.745], [4.189, 8.929, 8.846], [9.634, 3.344, 5.415], [9.035, 6.769, 6.086], [1.346, 0.962, 8.277], [2.019, 3.819, 11.484], [4.755, 6.345, 10.701], [6.416, 5.857, 5.705], [0.408, 8.806, 10.035], [2.049, 9.017, 6.126], [6.744, 1.802, 9.835], [10.226, 0.905, 8.308], [7.176, 6.591, 9.737], [4.352, 7.884, 7.578], [3.193, 3.701, 6.234], [1.346, 6.444, 9.062], [4.292, 4.453, 15.834], [0.735, 9.336, 5.268], [2.95, 8.45, 9.765], [5.224, 0.825, 16.439], [9.304, 1.963, 7.474], [8.336, 10.022, 15.392], [8.743, 6.346, 7.659], [9.842, 10.011, 7.581], [1.067, 4.948, 12.155], [4.4, 3.028, 5.321], [0.193, 1.594, 14.183], [3.531, 5.275, 6.715], [5.069, 3.883, 9.695], [3.549, 4.224, 11.777], [7.236, 1.981, 5.569], [2.794, 10.474, 6.233], [9.833, 9.723, 5.981], [7.792, 6.409, 5.131], [1.327, 1.152, 13.122], [9.186, 0.302, 20.128], [3.943, 6.858, 6.341], [9.868, 0.77, 9.882], [7.516, 4.09, 8.754], [8.818, 9.455, 11.438], [2.828, 7.73, 5.528], [3.059, 2.506, 7.356], [2.815, 0.906, 7.586], [9.261, 9.195, 16.51], [2.136, 8.0, 20.235], [1.172, 7.359, 15.374], [0.324, 3.325, 18.519], [1.75, 2.263, 16.551], [0.402, 5.55, 23.439], [3.347, 7.467, 18.062], [8.386, 8.02, 12.91], [0.295, 1.614, 19.702], [2.153, 8.214, 22.334], [7.401, 5.55, 23.439], [3.745, 2.513, 18.12], [5.644, 2.252, 20.219], [7.403, 6.803, 21.855], [7.039, 4.211, 14.847], [9.151, 8.214, 22.337], [7.287, 0.294, 18.284], [7.4, 4.079, 22.051], [5.648, 2.963, 22.341], [0.401, 9.329, 22.051], [9.15, 4.402, 23.866], [7.403, 0.298, 23.445], [7.399, 1.552, 21.863], [7.593, 3.029, 18.196], [0.402, 0.297, 23.445], [5.656, 9.651, 23.866], [2.151, 4.4, 23.868], [10.009, 7.278, 16.224], [2.197, 2.703, 20.192], [7.404, 9.331, 22.048], [5.639, 5.543, 19.484], [7.259, 6.737, 19.603], [7.35, 8.352, 18.371], [5.646, 1.595, 23.817], [9.227, 8.036, 20.156], [2.15, 6.843, 23.806], [0.398, 6.75, 19.61], [5.651, 6.845, 23.809], [3.9, 5.55, 23.437], [3.298, 1.166, 15.815], [3.898, 4.077, 22.049], [9.149, 9.649, 23.869], [9.153, 1.593, 23.817], [4.012, 6.599, 19.772], [1.96, 0.308, 19.542], [6.617, 6.109, 15.875], [2.149, 1.59, 23.82], [3.853, 1.376, 19.71], [5.649, 4.404, 23.863], [7.536, 1.688, 19.715], [5.404, 7.682, 16.489], [4.265, 2.965, 15.231], [2.149, 2.96, 22.344], [0.401, 6.802, 21.854], [3.902, 6.803, 21.854], [2.154, 9.648, 23.864], [0.038, 5.935, 17.672], [9.154, 6.843, 23.811], [9.378, 3.658, 16.231], [8.407, 1.126, 15.708], [0.401, 1.55, 21.862], [2.205, 5.433, 19.5], [0.436, 8.385, 18.243], [9.149, 2.962, 22.343], [2.228, 3.81, 18.223], [3.898, 1.551, 21.862], [5.654, 8.214, 22.335], [9.084, 5.547, 19.767], [3.904, 0.297, 23.444], [3.906, 9.33, 22.05], [9.145, 2.804, 20.295], [9.056, 9.52, 18.619], [0.401, 4.077, 22.052], [4.403, 10.078, 18.802], [6.841, 9.514, 15.533], [9.616, 6.699, 12.226], [7.795, 5.948, 17.498], [2.645, 0.711, 13.981], [7.058, 1.708, 12.925], [9.104, 4.405, 18.073], [8.343, 6.93, 14.886], [6.68, 0.459, 11.38], [10.294, 1.922, 16.114], [6.635, 2.54, 16.316], [2.416, 9.212, 18.468], [10.184, 0.81, 17.877], [5.598, 4.498, 16.825], [2.805, 9.75, 16.554], [8.981, 9.543, 14.012], [5.879, 9.548, 17.332], [3.232, 7.226, 15.974], [7.404, 3.596, 13.045], [2.951, 4.958, 16.653], [4.589, 5.791, 14.923], [6.176, 4.648, 11.979], [5.575, 7.919, 20.288]]}, "structure_after_r2SCAN": {"cell_angstrom": [10.5, 10.5, 29.0], "elements": "O O O Si O Si O Si O O O Si Si O Si O Si O O Si O O O Si Si O O O Si Si O Si O Si O Si O Si O Si O O Si O Si O O O O Si O O O O O O O O O O Si O Si O Si O O O O O Si O O O O O Hf O Hf Hf Hf Hf O O O O Hf O O Hf O O Hf O O Hf O O Hf O O O Hf O O O O Hf O Hf Hf O O O Hf O Hf O Hf O Hf O O Hf O O O O O O O O O O Hf Hf O Hf O Hf O O Hf O O O O O O O Sn O Sn Sn Tm Sn O O O O Sn Tm Sn O O O O", "tags": "00010110010111000001011011011100011010101001101101001010110000110101000111112111221121212222221222112111212122122211121211122221211211212212211211111111111111111111111", "positions_angstrom": [[5.747, 2.725, 7.475], [1.735, 3.892, 5.506], [0.318, 4.396, 7.652], [6.308, 3.015, 8.957], [6.294, 5.914, 7.335], [4.823, 4.676, 11.042], [1.608, 3.88, 9.87], [0.259, 4.372, 6.025], [9.318, 0.576, 5.244], [9.059, 4.156, 12.328], [5.131, 6.697, 5.239], [10.209, 9.957, 10.813], [0.656, 4.968, 9.122], [1.43, 2.44, 12.114], [8.843, 1.992, 5.904], [10.344, 5.91, 5.622], [7.461, 5.685, 8.437], [9.013, 8.357, 5.884], [1.593, 8.544, 7.608], [5.905, 7.296, 10.503], [6.5, 4.325, 5.284], [5.493, 8.707, 9.746], [0.53, -0.017, 12.039], [5.953, 2.95, 5.886], [1.513, 8.014, 9.129], [6.396, 7.726, 11.964], [3.918, 0.04, 8.471], [9.837, 5.18, 10.051], [9.938, 5.347, 11.689], [4.17, 8.935, 8.837], [9.634, 3.344, 5.415], [9.035, 6.769, 6.086], [1.346, 0.962, 8.277], [1.895, 3.84, 11.493], [4.681, 6.221, 10.506], [6.416, 5.857, 5.705], [0.33, 8.739, 9.981], [2.049, 9.017, 6.126], [6.859, 1.626, 9.579], [10.226, 0.905, 8.308], [7.15, 6.597, 9.723], [4.352, 7.884, 7.578], [3.193, 3.701, 6.234], [1.388, 6.421, 9.051], [3.694, 4.405, 15.672], [0.735, 9.336, 5.268], [2.918, 8.482, 9.769], [4.652, 0.712, 16.252], [9.304, 1.963, 7.474], [7.727, 9.99, 15.166], [8.743, 6.346, 7.659], [9.842, 10.011, 7.581], [0.991, 5.065, 12.096], [4.4, 3.028, 5.321], [-0.383, 1.587, 13.96], [3.531, 5.275, 6.715], [5.12, 3.659, 9.803], [3.459, 4.166, 11.729], [7.236, 1.981, 5.569], [2.794, 10.474, 6.233], [9.833, 9.723, 5.981], [7.792, 6.409, 5.131], [0.942, 1.222, 13.108], [8.54, 0.241, 19.902], [3.943, 6.858, 6.341], [9.801, 0.802, 9.885], [7.516, 4.09, 8.754], [8.617, 9.588, 11.166], [2.828, 7.73, 5.528], [3.059, 2.506, 7.356], [2.815, 0.906, 7.586], [8.663, 9.138, 16.234], [1.478, 7.938, 20.02], [0.524, 7.294, 15.177], [-0.329, 3.231, 18.317], [1.089, 2.32, 16.324], [-0.243, 5.475, 23.235], [2.738, 7.396, 17.869], [8.037, 7.817, 13.022], [-0.335, 1.54, 19.519], [1.508, 8.139, 22.13], [6.756, 5.476, 23.235], [3.064, 2.372, 17.847], [4.998, 2.194, 19.972], [6.758, 6.728, 21.652], [6.451, 4.1, 14.745], [8.506, 8.139, 22.133], [6.68, 0.28, 18.025], [6.755, 4.004, 21.847], [5.004, 2.888, 22.137], [-0.244, 9.254, 21.848], [8.505, 4.328, 23.662], [6.758, 0.223, 23.241], [6.754, 1.477, 21.66], [6.995, 2.988, 18.0], [-0.244, 0.222, 23.242], [5.011, 9.576, 23.663], [1.506, 4.326, 23.665], [9.465, 7.185, 16.185], [1.57, 2.643, 19.956], [6.759, 9.257, 21.844], [5.045, 5.484, 19.226], [6.631, 6.701, 19.443], [6.72, 8.317, 18.162], [5.001, 1.52, 23.614], [8.598, 7.982, 19.935], [1.505, 6.768, 23.603], [-0.23, 6.666, 19.466], [5.006, 6.771, 23.605], [3.255, 5.475, 23.233], [2.702, 1.152, 15.873], [3.253, 4.002, 21.845], [8.504, 9.574, 23.666], [8.508, 1.518, 23.614], [3.422, 6.517, 19.585], [1.314, 0.24, 19.338], [5.974, 6.081, 15.756], [1.504, 1.516, 23.616], [3.214, 1.31, 19.527], [5.004, 4.33, 23.659], [6.899, 1.633, 19.526], [4.782, 7.629, 16.307], [3.723, 2.902, 15.12], [1.504, 2.885, 22.14], [-0.244, 6.727, 21.65], [3.257, 6.728, 21.65], [1.509, 9.573, 23.66], [-0.463, 5.787, 17.525], [8.509, 6.769, 23.607], [8.814, 3.639, 15.976], [7.795, 1.101, 15.44], [-0.244, 1.475, 21.658], [1.606, 5.363, 19.33], [-0.226, 8.281, 18.012], [8.504, 2.887, 22.139], [1.564, 3.771, 18.044], [3.253, 1.476, 21.658], [5.009, 8.139, 22.131], [8.452, 5.488, 19.564], [3.258, 0.223, 23.241], [3.261, 9.255, 21.847], [8.508, 2.737, 20.085], [8.43, 9.47, 18.406], [-0.244, 4.002, 21.848], [3.777, 10.031, 18.597], [6.257, 9.429, 15.298], [9.467, 6.824, 12.11], [7.287, 5.947, 17.252], [2.168, 0.728, 13.998], [7.147, 1.843, 12.659], [8.495, 4.344, 17.877], [7.802, 6.773, 14.691], [7.598, 0.763, 11.2], [9.686, 1.88, 15.947], [5.977, 2.442, 16.204], [1.804, 9.127, 18.311], [9.575, 0.726, 17.651], [5.012, 4.483, 16.652], [2.136, 9.712, 16.408], [8.373, 9.555, 13.724], [5.282, 9.479, 17.157], [2.61, 7.146, 15.79], [7.366, 3.754, 13.124], [2.367, 4.925, 16.484], [3.995, 5.713, 14.717], [6.115, 4.717, 11.98], [4.942, 7.86, 20.069]]}, "notes_on_the_results": {"known_limit": "Where our DFT code holds a lanthanide's 4f shell in the core, it uses pslibrary's PAW files with an added f projector. That projector was set by agreement with VASP, so a repeat in VASP isn't wholly independent. "}, "run_times": ["melt and quench of 2 cells with the learned potential PET-MAD, 64 runs (167 atoms): 2,134 to 5,450 s each on 4 vCPUs (AMD EPYC, Intel Xeon).", "r²SCAN relaxation in our DFT code, 127 runs (167 atoms): 148 to 1,973 s each on 16 vCPUs (AMD EPYC, Intel Xeon).", "HSE06 single point in our DFT code, 4 runs (167 atoms): 492 to 807 s each on 16 vCPUs (AMD EPYC)."]}